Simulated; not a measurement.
{"formula": "SrC2", "space_group": "C2/c", "property": "lattice thermal conductivity", "of": {"temperature_K": 300}, "method": {"name": "the phonons' Boltzmann equation with three-phonon, four-phonon and isotope scattering, and wave-like tunnelling between branches, on forces from r²SCAN", "program": "The DFT code, phono3py 4.13 and FourPhonon 1.3, with our own scripts for the force constants", "known_error": "In our tests near 300 K, some in PBEsol, crystals that were too anharmonic for this method or had imaginary modes came out at 0.3 to 4 times the measured value."}, "notes": ["Wavevectors q are in the reciprocal axes of the conventional cell.", "The remaining notes are on the crystal's structure and ground state.", "The gap in r²SCAN is typically 20 to 30% too narrow, by our tests."], "caution": "Some of these results are doubtful; see the notes after them.", "values": {"conductivity_W_per_m_K": null}, "structure": {"cell": {"a": 7.04, "b": 4.457, "c": 7.718, "beta": 107.35}, "sites": [["Sr", "4e", 0, 0.1796, 0.25], ["C", "8f", 0.2221, 0.3543, 0.9439]], "relaxed_in": "r²SCAN", "starting_structure": "a calculated one from the Materials Project"}, "ground_state": {"method": "r²SCAN", "program": "dft", "energy_above_hull_meV_per_atom": 7, "magnetic_order": "none"}, "notes_on_the_results": {"notes": ["The conductivity isn't settled, since the calculation gives its phonons a mean width of 74.3% of their frequencies, counting none as over 100%, which is too wide for the method, whose limit is 8%. That width may be the method's error, since the crystal has stiff bonds, with phonons up to 1915 cm⁻¹, and where such bonds swing, as in a molecular ion, this method can overstate four-phonon scattering. Without four-phonon scattering, whose calculated rates are unsure once they are so high, the mean width would be 3.2%. The fitted force constants give no imaginary phonon.", "The solution itself came to 0.68 W/(m K), as a mean over directions. That and the figures below may be far off, and count as no values. In our tests, crystals that were too anharmonic mostly came out at 0.4 to 0.9 times their measured conductivities, but CuI at 4 times. The force constants were fitted to the forces in 244 randomly displaced supercells, with Born charges found by perturbation theory with r²SCAN.", "By direction, the solution came to 0.35 W/(m K) along a, 0.91 along b and 0.69 along c, and its principal values are 0.33, 0.82 and 0.91. The lowest lies 13° from a.", "The heat capacity is 1.77 MJ/(m³ K). In displacements as large as classical thermal motion's, the cubic forces are 21% of the harmonic ones. The strongest bonds set that figure, which says little of a loosely held atom. Over all the modes, most of which carry little heat, the phonons' widths are on average 74.3% of their frequencies, and would be 3.2% without four-phonon scattering. Four-phonon collisions make 89% of the scattering of those that carry the heat.", "Half of the heat is carried by phonons below 77 cm⁻¹, and nine tenths below 292, in a spectrum that reaches 1915 and whose widest gap runs from 353 to 1912. Half is carried by free paths of over 0.44 nm, in modes that hold 3.7% of the heat capacity. Half is carried by phonons that are faster than 2.5 km/s, and half by those that live longer than 0.20 ps. These medians follow whichever modes still carry the heat, so more scattering can raise them. Those figures are of the mean over directions. In the worst one, half of the heat is carried by modes that hold 2.2% of the heat capacity, and the carriers' velocities have a median component that way of 1.7 km/s, and their lifetimes a median of 0.19 ps. In the best, those are 2.4%, 1.8 km/s and 0.17 ps.", "By frequency, in steps of 50 cm⁻¹ from zero, the shares of the heat are 33, 33, 20, 1, 1, 3 and 9%. By branch, counted from the lowest at each wavevector, the first 6 carry 18, 25, 18, 7, 11 and 5%, and the other 12 together 14%.", "These are the 8 modes with the largest shares of the heat on this mesh of 2,106 wavevectors, each with its number of equivalent wavevectors, its frequency, speed and lifetime, and their joint share: branch 1 at q = (1/9, 1/13, 0), ×4, 15 cm⁻¹, 3.6 km/s, 2.0 ps, 2.0%; branch 3 at q = (1/9, 0, 0), ×2, 27 cm⁻¹, 4.8 km/s, 1.9 ps, 1.9%; branch 2 at q = (0, 0, 1/9), ×2, 18 cm⁻¹, 3.9 km/s, 1.9 ps, 1.1%; branch 3 at q = (0, 0, 1/9), ×2, 24 cm⁻¹, 4.8 km/s, 1.1 ps, 1.0%; branch 3 at q = (1/9, 1/13, 0), ×4, 43 cm⁻¹, 5.5 km/s, 0.43 ps, 1.0%; branch 2 at q = (1/9, 0, −1/9), ×2, 14 cm⁻¹, 3.1 km/s, 2.4 ps, 1.0%; branch 1 at q = (1/9, 1/13, 1/9), ×4, 19 cm⁻¹, 3.6 km/s, 1.2 ps, 0.9%; branch 1 at q = (1/9, 0, 0), ×2, 13 cm⁻¹, 2.9 km/s, 2.3 ps, 0.8%. The modes nearest Γ also stand for the longer waves that the mesh misses, so their shares, and those of the lowest frequencies, depend on the mesh. The four-phonon rates are sampled at random, so the lifetime and share of a mode that is scattered mostly that way can be far off.", "It would be the same with one isotope of each element, and the same by relaxation times. Tunnelling between modes gives 79% of it, or 0.54 W/(m K), which is left out of the shares of the heat above. In grains of 100 nm, whose walls scatter every phonon, it is 0.68 W/(m K), or 100% as much. Of the heat in those grains, tunnelling aside, half is carried below 78 cm⁻¹ and nine tenths below 293, and the lowest three branches carry 62%. With the bulk crystal's tunnelling, the conductivity within such a grain is 0.35 W/(m K) along a, 0.91 along b and 0.69 along c. Tunnelling isn't calculated again for the mean values with one isotope of each element and in grains, but is held at 0.54 W/(m K). No value is given without four-phonon scattering, since it came out over three times as high or unphysical, as can happen where a mode has almost no three-phonon decay on the mesh.", "By the fitted force constants, the lowest optical mode at Γ is 67 cm⁻¹, moving the atoms mostly along a, with 86% of its kinetic energy on Sr and 14% on C; and the lowest mode of the waves that double the cell, at q = (0, 0, 1/2), is 43 cm⁻¹, moving the atoms mostly along a, with 83% of its kinetic energy on Sr and 17% on C.", "At 300 K its phonons are strongly damped. Heat then also shifts their frequencies, which is left out, and can change the value by a third or more. The widths and the four-phonon share may be too high, and the conductivity too low, since the crystal has stiff bonds, with phonons up to 1915 cm⁻¹, and where such bonds swing, as in a molecular ion, this method can overstate four-phonon scattering.", "A separate calculation of its harmonic spectrum, by frozen waves, found no imaginary mode at its own wavevectors."]}, "run_times": {"this_property": ["Drawing of randomly displaced supercells: 2 s on 4 vCPUs (AMD EPYC).", "r²SCAN single point, 234 runs: from 7 s (18 atoms, 16 k-points) to 21 s (30 atoms, 16 k-points) on 4 vCPUs (AMD EPYC), summing to 52 min.", "r²SCAN single point, 14 runs (30 atoms): from 6 s (18 k-points) to 11 s (3×3×3 k-mesh) on 16 vCPUs (AMD EPYC), summing to 2.0 min.", "r²SCAN DFPT permittivity and Born charges with their ground state (6 atoms, 144 k-points, further k-points of its own for the field's response): 7 s on 16 vCPUs (AMD EPYC).", "phono3py and FourPhonon, phonon Boltzmann transport with three-phonon scattering and randomly sampled four-phonon processes, after a fit of force constants to given forces (6 atoms, 2,106 three-phonon q-points): 6.0 min on 16 vCPUs (AMD EPYC).", "Together these used 5.6 vCPU-hours."]}}